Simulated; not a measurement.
{"formula": "Y3Al5O12", "space_group": "Ia-3d", "property": "a dopant's or impurity's charge states, levels and formation energy", "of": {"defect": "Ce on Y's site"}, "series": ["Guests on Y's site in Y3Al5O12 (Ia-3d)", "Ce on Y's site in different crystals"], "results": {"r²SCAN": {"method": {"name": "r²SCAN supercell at one k-point, searched from several starting structures in PBEsol, corrected for its size, and set against HSE06's band edges, with the energies of the states that are stable or nearly so from a larger supercell of 160 atoms", "program": "VASP 6.6.1 for the supercells and the alignment of the band edges, and our DFT code for the host's permittivities, gap in HSE06 and competing phases, with our own scripts for the search, the relaxations and the size correction", "known_error": "Levels of a 4f shell weren't checked against measurement. In r²SCAN, Eu's lay 1.1 and 2.9 eV nearer the valence band, in two crystals, than an empirical model of spectra puts them. Formation energies were checked only for 8 interstitial 3d metals in Si, and were 0.43 eV (16%) from measured ones on average, and mostly too low.", "formation_energies": "They are VASP's, all lowered by 0.01 eV, which is our DFT code's difference from it on single points at a charge of +1, each with its own elements. That is because VASP's PAW files here are lighter."}, "values": {"host_band_gap_in_HSE06_eV": 6.25, "stable_charges": [1, 0, -1], "transition_levels": [{"charges": "+1/0", "above_valence_band_eV": 3.46, "below_conduction_band_eV": 2.79}, {"charges": "0/-1", "above_valence_band_eV": 6.08, "below_conduction_band_eV": 0.17}], "formation_energy_with_fermi_level_at_valence_band_top_eV": {"+1": -2.54, "0": 0.92, "-1": 7.01}, "formation_energy_with_fermi_level_in_mid_gap_eV": 0.59, "growth_for_these_energies": {"chemical_potentials_from_elements_at_0_K_eV": {"Ce": 0.0, "Y": 0.0}}, "unpaired_electrons": {"+1": 0, "0": 1, "-1": 2}, "further_charges_may_be_stable": true}, "bader_charges": {"method": "Bader's partition of r²SCAN's density in our DFT code, on VASP's structures and spins, in units of e. They are usually much smaller than formal charges.", "by_the_cell's_charge": {"+1": {"guest": 2.42, "atom_that_it_replaces": 2.25, "nearest_neighbours": [{"element": "O", "count": 8, "mean_charge": -1.57, "in_the_perfect_crystal": -1.64}]}, "0": {"guest": 2.13, "atom_that_it_replaces": 2.25, "nearest_neighbours": [{"element": "O", "count": 8, "mean_charge": -1.62, "in_the_perfect_crystal": -1.64}]}, "−1": {"guest": 1.89, "atom_that_it_replaces": 2.25, "nearest_neighbours": [{"element": "O", "count": 8, "mean_charge": -1.64, "in_the_perfect_crystal": -1.64}]}}}, "second_code": {"method": "Our DFT code repeated the stable states in r²SCAN as single points on VASP's structures and spins, with its own PAW files and its own energies of the elements. It then searched each for a lower electronic state, with the spin free and the atoms held. The structures, the band edges, any change in a larger supercell and any hydrogen-like estimate are taken from the first calculation, so those aren't checked.", "levels_above_valence_band": {"(+1/0)": {"VASP_eV": 3.46, "dft_eV": 3.47, "difference_as_percent_of_the_gap": 0.2}, "(0/−1)": {"VASP_eV": 6.08, "dft_eV": 6.08, "difference_as_percent_of_the_gap": -0.2}}, "formation_energy_from_the_elements_in_mid_gap": {"VASP_eV": 0.6, "dft_eV": 0.58, "difference_as_percent": -1.8}, "search_by_charge": {"+1": "It found no state more than 0.05 eV lower.", "0": "It found no state more than 0.05 eV lower.", "−1": "It found no state more than 0.05 eV lower."}}, "g0w0": {"method": "Our DFT code ran G₀W₀ from r²SCAN, without spin–orbit coupling, on the host's own cell, with a k-mesh of 2×2×2, and on the defect's closed shells, with the supercell's 80 sites and one k-point. A closed shell's quasiparticle gives the level with the atoms held, and our own code corrects that for the cell's size, taking its charge as a point. VASP's energy of the relaxation that follows is added where an electron leaves, and subtracted where one arrives. A level that takes several electrons at once is the mean of its steps. These levels weren't converged in the cell's size or checked against measurements, and a d or f level can depend strongly on the functional from which G₀W₀ starts.", "host's_gap_eV": 7.38, "levels": {"(+1/0)": {"r²SCAN's_level_as_percent_of_HSE06's_gap": 55, "doubt": "Our DFT code warned of this quasiparticle, or it mixes several of r²SCAN's orbitals.", "G₀W₀'s_level_above_its_valence_band_eV": 3.36, "as_percent_of_its_gap": 45, "steps": [{"from_charge": 1, "to_charge": 0, "G₀W₀'s_level_with_the_atoms_held_eV": 4.26, "r²SCAN's_relaxation_energy_eV": 0.91}]}}}}, "HSE06": {"method": {"name": "HSE06 supercell at one k-point, with the atoms relaxed from where r²SCAN left them after a search in PBEsol, and also from where the other hybrid did, and corrected for its size, with r²SCAN's changes of energy in a larger supercell of 160 atoms", "program": "Our DFT code, after the semilocal runs in VASP 6.6.1, with our own scripts for the search, the relaxations and the size correction", "known_error": "Levels of a 4f shell weren't checked against measurement. In r²SCAN, Eu's lay 1.1 and 2.9 eV nearer the valence band, in two crystals, than an empirical model of spectra puts them."}, "values": {"host_band_gap_eV": 6.28, "stable_charges": [1, 0, -1], "transition_levels": [{"charges": "+1/0", "above_valence_band_eV": 3.06, "below_conduction_band_eV": 3.22}, {"charges": "0/-1", "above_valence_band_eV": 6.18, "below_conduction_band_eV": 0.1}], "capture_of_a_carrier": {"charge_before": 1, "captures": "electron", "zero_phonon_line_eV": 3.22, "relaxation_energy_eV": 1.12, "mean_phonon_energy_meV": 79, "huang_rhys_factor": 14.3, "classical_barrier_to_nonradiative_capture_eV": 0.98, "emission_peak_if_radiative_eV": 2.1, "emission_width_at_300_K_eV": 0.73}}}, "DD-RSH-CAM": {"method": {"name": "DD-RSH-CAM supercell at one k-point, with the atoms relaxed from where r²SCAN left them after a search in PBEsol, and corrected for its size, with r²SCAN's changes of energy in a larger supercell of 160 atoms", "program": "Our DFT code, after the semilocal runs in VASP 6.6.1, with our own scripts for the search, the relaxations and the size correction", "known_error": "Levels of a 4f shell weren't checked against measurement. In r²SCAN, Eu's lay 1.1 and 2.9 eV nearer the valence band, in two crystals, than an empirical model of spectra puts them."}, "values": {"host_band_gap_eV": 8.08, "stable_charges": [1, 0, -1], "further_charges_may_be_stable": true, "transition_levels": [{"charges": "+1/0", "above_valence_band_eV": 4.2, "below_conduction_band_eV": 3.88}, {"charges": "0/-1", "above_valence_band_eV": 7.48, "below_conduction_band_eV": 0.6}], "capture_of_a_carrier": {"charge_before": 0, "captures": "hole", "zero_phonon_line_eV": 4.2, "relaxation_energy_eV": 1.27, "mean_phonon_energy_meV": 74, "huang_rhys_factor": 17.3, "classical_barrier_to_nonradiative_capture_eV": 1.68, "emission_peak_if_radiative_eV": 2.93, "emission_width_at_300_K_eV": 0.77}}}}, "formation_energy_from_the_elements_in_mid_gap": {"about": "The guest comes from its element at 0 K, and any atom that it replaces returns to its own, so no compound limits their chemical potentials. The Fermi level is in the middle of HSE06's gap, and each method has its own lowest charge there. The elements have r²SCAN's structures and magnetic orders in each method, but for weak moments and moves worth under 0.05 eV, and any change that r²SCAN found in a larger supercell is added in each. Unless it's noted otherwise, the r²SCAN and rev-vdW-DF2 values are VASP's, shifted by our DFT code's difference from it on single points in r²SCAN. The HSE06 value comes from the same code and supercells as its levels, with no dispersion forces. The rev-vdW-DF2 value comes from single points in VASP on r²SCAN's structures and spins, at each charge within 0.5 eV of the lowest in r²SCAN. HSE06's and rev-vdW-DF2's formation energies haven't been checked against measurements. The charge in mid-gap is +1 in r²SCAN, 0 in HSE06, +1 in rev-vdW-DF2. HSE06's value rests on elemental Ce and Y, and a hybrid is poorly suited to a metal with partly filled d bands.", "r²SCAN": {"program": "VASP, shifted towards our DFT code", "charge": 1, "energy_eV": 0.58}, "HSE06": {"program": "our DFT code", "charge": 0, "energy_eV": 0.09, "by_charge_with_fermi_level_at_valence_band_top_eV": {"+1": -2.97, "0": 0.09, "−1": 6.28}}, "rev-vdW-DF2": {"program": "VASP, shifted towards our DFT code", "charge": 1, "energy_eV": 0.7}, "agreement": {"on_the_sign": "too near zero to tell", "spread_eV": 0.61, "spread_as_percent_of_the_mean_size": 134}}, "explaining_quantities": {"about": "These are for the first supercell, and the charges that came out stable, except those whose energy is only an estimate. Each functional relaxes from the last one's structure, and stops once it's predicted to gain under 8 meV more (16 in r²SCAN, after its first step), so distances may be a few hundredths of an Å off its own minimum, or still the last one's. One k-point can split bonds that should be equal, by as much as 6% for a soft centre in a narrow gap, and so a splitting of that size doesn't show a real distortion. A guest's move off its site may be false too. Orbitals are Kohn–Sham ones at the supercell's one k-point, which misses the band edges, and count from that functional's own valence-band top with no correction for the cell's charge, so they aren't transition levels. The nearest atoms needn't all be bonded.", "host_band_edges_on_r²SCAN's_structure_with_the_mean_potentials_aligned": {"r²SCAN": {"valence_band_top_eV": 0.0, "conduction_band_bottom_eV": 5.12}, "HSE06": {"valence_band_top_eV": -0.83, "conduction_band_bottom_eV": 5.42}}, "host_static_permittivity_in_r²SCAN_principal_values": [11.2, 11.2, 11.2], "r²SCAN": {"moments_and_shares": "within VASP's atomic spheres", "nearest_atoms_of_the_replaced_atom_Å": {"O": [2.31, 2.31, 2.31, 2.31, 2.44, 2.44, 2.44, 2.44]}, "by_charge": {"+1": {"no_atom_moved_in_this_functional": true, "nearest_atoms_Å": {"O": [2.3, 2.3, 2.31, 2.31, 2.43, 2.43, 2.44, 2.44]}, "guest_off_its_site_Å": 0.0, "largest_move_of_a_host_atom_Å": 0.04, "the_cell's_moment_μB": 0, "highest_filled_orbital": {"eV": -0.16, "percent_on_the_guest": 1}, "lowest_empty_orbital": {"eV": 2.1, "percent_on_the_guest": 95}}, "0": {"no_atom_moved_in_this_functional": true, "nearest_atoms_Å": {"O": [2.37, 2.37, 2.39, 2.39, 2.48, 2.48, 2.51, 2.51]}, "guest_off_its_site_Å": 0.02, "largest_move_of_a_host_atom_Å": 0.08, "the_cell's_moment_μB": 1, "moment_on_the_guest_μB": 0.94, "highest_filled_orbital": {"eV": 4.18, "percent_on_the_guest": 97}, "lowest_empty_orbital": {"eV": 5.18, "percent_on_the_guest": 73}}, "-1": {"nearest_atoms_Å": {"O": [2.41, 2.42, 2.43, 2.43, 2.53, 2.53, 2.53, 2.53]}, "guest_off_its_site_Å": 0.01, "largest_move_of_a_host_atom_Å": 0.12, "the_cell's_moment_μB": 2, "moment_on_the_guest_μB": 1.06, "highest_filled_orbital": {"eV": 4.86, "percent_on_the_guest": 31}, "lowest_empty_orbital": {"eV": 4.92, "percent_on_the_guest": 99}}}}, "HSE06": {"moments_and_shares": "Hirshfeld's and Voronoi's, in our DFT code", "nearest_atoms_of_the_replaced_atom_Å": {"O": [2.3, 2.3, 2.31, 2.31, 2.44, 2.44, 2.44, 2.44]}, "by_charge": {"+1": {"nearest_atoms_Å": {"O": [2.28, 2.28, 2.29, 2.29, 2.42, 2.42, 2.42, 2.43]}, "guest_off_its_site_Å": 0.0, "largest_move_of_a_host_atom_Å": 0.04, "the_cell's_moment_μB": 0, "highest_filled_orbital": {"eV": -0.16, "percent_on_the_guest": 0}, "lowest_empty_orbital": {"eV": 3.85, "percent_on_the_guest": 92}}, "0": {"nearest_atoms_Å": {"O": [2.38, 2.38, 2.39, 2.39, 2.49, 2.49, 2.51, 2.52]}, "guest_off_its_site_Å": 0.02, "largest_move_of_a_host_atom_Å": 0.09, "the_cell's_moment_μB": 1, "moment_on_the_guest_μB": 0.98, "highest_filled_orbital": {"eV": 3.18, "percent_on_the_guest": 94}, "lowest_empty_orbital": {"eV": 6.43, "percent_on_the_guest": 10}}, "-1": {"nearest_atoms_Å": {"O": [2.41, 2.41, 2.42, 2.43, 2.51, 2.52, 2.54, 2.54]}, "guest_off_its_site_Å": 0.02, "largest_move_of_a_host_atom_Å": 0.13, "the_cell's_moment_μB": 2, "moment_on_the_guest_μB": 1.23, "highest_filled_orbital": {"eV": 5.65, "percent_on_the_guest": 20}, "lowest_empty_orbital": {"eV": 6.55, "percent_on_the_guest": 2}}}}, "DD-RSH-CAM": {"moments_and_shares": "Hirshfeld's and Voronoi's, in our DFT code", "nearest_atoms_of_the_replaced_atom_Å": {"O": [2.3, 2.3, 2.3, 2.3, 2.46, 2.46, 2.46, 2.46]}, "by_charge": {"+1": {"nearest_atoms_Å": {"O": [2.27, 2.27, 2.28, 2.27, 2.43, 2.43, 2.43, 2.43]}, "guest_off_its_site_Å": 0.0, "largest_move_of_a_host_atom_Å": 0.04, "the_cell's_moment_μB": 0, "highest_filled_orbital": {"eV": -0.15, "percent_on_the_guest": 0}, "lowest_empty_orbital": {"eV": 7.15, "percent_on_the_guest": 88}}, "0": {"nearest_atoms_Å": {"O": [2.37, 2.38, 2.38, 2.38, 2.52, 2.52, 2.52, 2.52]}, "guest_off_its_site_Å": 0.01, "largest_move_of_a_host_atom_Å": 0.09, "the_cell's_moment_μB": 1, "moment_on_the_guest_μB": 0.99, "highest_filled_orbital": {"eV": 1.81, "percent_on_the_guest": 95}, "lowest_empty_orbital": {"eV": 8.24, "percent_on_the_guest": 10}}, "-1": {"nearest_atoms_Å": {"O": [2.42, 2.42, 2.43, 2.43, 2.54, 2.55, 2.56, 2.56]}, "guest_off_its_site_Å": 0.01, "largest_move_of_a_host_atom_Å": 0.14, "the_cell's_moment_μB": 2, "moment_on_the_guest_μB": 1.29, "highest_filled_orbital": {"eV": 6.36, "percent_on_the_guest": 25}, "lowest_empty_orbital": {"eV": 8.36, "percent_on_the_guest": 3}}, "-3": {"is_settled": false, "nearest_atoms_Å": {"O": [2.43, 2.43, 2.44, 2.44, 2.55, 2.55, 2.56, 2.56]}, "guest_off_its_site_Å": 0.02, "largest_move_of_a_host_atom_Å": 0.15, "the_cell's_moment_μB": 2, "moment_on_the_guest_μB": 1.01, "highest_filled_orbital": {"eV": 6.26, "percent_on_the_guest": 16}, "lowest_empty_orbital": {"eV": 8.56, "percent_on_the_guest": 0}}}}}, "structure": {"host": {"relaxed_in": "r²SCAN", "relaxed_by": "our DFT code", "cell": {"a": 12.01}, "sites": [["Y", "24c", 0.125, 0, 0.25], ["Al", "16a", 0, 0, 0], ["Al", "24d", 0.375, 0, 0.25], ["O", "96h", 0.0307, 0.0504, 0.649]], "starting_structure": "a measured one from the Crystallography Open Database"}, "defect_in_r²SCAN": {"supercell_vectors_Å": [[6.005, 6.005, -6.005], [6.005, 6.005, 6.005], [6.005, -6.005, -6.005]], "the_16_nearest_atoms_from_the_guest_by_charge_Å": {"+1": [["O", 1.87, 1.2, -0.61], ["O", 1.87, -1.2, 0.61], ["O", -1.88, -0.61, 1.2], ["O", -1.88, 0.61, -1.2], ["O", 0.28, 0.37, 2.39], ["O", -0.28, -2.39, -0.37], ["O", -0.28, 2.39, 0.37], ["O", 0.28, -0.37, -2.39], ["Al", 3.03, 0.0, 0.0], ["Al", -3.04, 0.0, 0.0], ["Al", 1.51, -3.03, 0.0], ["Al", -1.52, 0.0, 3.03], ["Al", 1.51, 3.03, 0.0], ["Al", -1.52, 0.0, -3.03], ["Al", 1.51, 1.5, 3.0], ["Al", 1.51, -1.5, -3.0]], "0": [["O", 1.93, -1.22, 0.63], ["O", -1.94, 0.63, -1.22], ["O", 1.93, 1.26, -0.61], ["O", -1.95, -0.61, 1.26], ["O", 0.28, -0.35, -2.44], ["O", -0.29, -2.44, -0.36], ["O", 0.27, 0.38, 2.46], ["O", -0.28, 2.47, 0.38], ["Al", 3.03, 0.02, 0.01], ["Al", -3.04, 0.01, 0.02], ["Al", 1.51, -3.01, 0.02], ["Al", -1.52, 0.02, -3.01], ["Al", -1.52, 0.01, 3.03], ["Al", 1.51, 3.04, 0.01], ["Al", 1.51, -1.49, -3.01], ["Al", -1.51, -3.01, -1.49]], "-1": [["O", 1.97, 1.25, -0.6], ["O", 1.97, -1.26, 0.61], ["O", -2.0, 0.59, -1.26], ["O", -1.99, -0.61, 1.26], ["O", -0.28, 2.48, 0.41], ["O", 0.25, -0.41, -2.49], ["O", 0.25, 0.4, 2.49], ["O", -0.28, -2.48, -0.41], ["Al", 3.04, -0.01, 0.0], ["Al", -3.07, -0.01, 0.0], ["Al", 1.5, 3.02, 0.01], ["Al", 1.5, -3.03, -0.01], ["Al", -1.53, -0.01, -3.02], ["Al", -1.53, 0.0, 3.02], ["Y", 1.45, 1.49, -2.96], ["Y", 1.46, -1.5, 2.96]]}}}, "notes": {"on all the methods": ["Charges from +1 to −3 were calculated, in a supercell of 80 atoms whose images lie 10.4 Å apart. There, at one mean-value k-point, away from Γ, VASP relaxed 34 defect structures with PBEsol, and then, with r²SCAN, the best at each charge that the defect held. A relaxation stops, often at its first step in the second functional, once it is predicted to gain under 4 meV more in the first or 8 meV in the second (16 after its first step), and that gain is counted. One that runs out of steps may have up to 50 meV left. The size correction (after Kumagai and Oba) uses a static permittivity of 11.2. Of the structures in PBEsol, 12 began from random distortions, at charges of +1, 0 and −1. Where PBEsol left other forms near the best there, the lowest few were relaxed in r²SCAN too. That stage found no clearly lower state that is counted.", "Only the nearest neighbours are listed, so longer bonds may be left out.", "Every value leaves out spin–orbit coupling, which in r²SCAN hardly changes the host's gap.", "The host was relaxed with its symmetry kept. On a coarser k-mesh that both codes took, VASP's gap with the supercell's PAW files differs from our DFT code's in HSE06 by +0.012 eV (+0.2%).", "DD-RSH-CAM's share of exact exchange comes from the electronic permittivity in r²SCAN, and wasn't made self-consistent. Fitted to the screening in the random-phase approximation on r²SCAN's bands, its inverse range is 1.45 Å⁻¹.", "The search can still miss a lower structure. In 91 settled defects of a random sample, twelve further random starting structures at each charge that they held lowered the least energy at some Fermi level by over 0.1 eV in 11, in r²SCAN's first supercell. The median of those falls was 0.4 eV (17% of the gap), and the largest 1.9 eV. Counting unstable charges too, 27 of 424 states fell by over 0.1 eV. This record's values include no such further random structures.", "To scale any error here, 0.1 eV is 1.6% of this crystal's gap in HSE06. The tests and other runs of ours that the methods' notes cite mostly used earlier builds of the programs."], "on r²SCAN": ["At a charge of −3, HSE06's search found another spin lower, by up to 1.43 eV. That may not have been run or counted in r²SCAN, so its energy there may be too high, and a level wrong or missing.", "Aligned by the mean electrostatic potential, HSE06's valence-band top lies 0.83 eV below r²SCAN's, and its conduction-band bottom 0.31 eV above r²SCAN's, whose gap is 5.12 eV with the supercell's settings. Unless it is said below, a deep level stays put while those edges move, so its depth changes by that edge's shift.", "With r²SCAN, VASP also relaxed the states that are stable or nearly so in a larger supercell, of 160 atoms whose images lie 12.0 Å apart, and corrected them likewise. That changed their energies by −0.01 eV at +1, −0.01 eV at 0 and −0.04 eV at −1. The results include those changes, while the structures and the relaxation that follows a capture are the first cell's. Any other charge takes the change of the nearest one that was repeated.", "At a charge of +1, it has 8 O at 2.30 to 2.44 Å, where Y had 8 O at 2.31 to 2.44 Å. At a charge of 0, with one unpaired electron and 96% of the atoms' spin on one Ce, it has 8 O at 2.37 to 2.51 Å, where Y had 8 O at 2.31 to 2.44 Å. At a charge of −1, with two unpaired electrons and 69% of the atoms' spin on one Ce, it has 8 O at 2.41 to 2.53 Å, where Y had 8 O at 2.31 to 2.44 Å.", "Of that relaxation, 0.41 eV is the correction for the cell's size, mostly for the ions' polarisation beyond it. The motion and its forces are only those within the cell. By the forces that set off that motion, the phonons' mean energy is 72 meV, and so the Huang–Rhys factor is 12. That makes the band 0.58 eV wide at half its height in the cold, and 0.62 eV at 300 K. The two states' parabolas cross 2.0 eV up, which is the classical barrier to capture without light. Any error in HSE06's gap passes into these energies. Stiff modes rule the phonons' mean energy, so the Huang–Rhys factor is a lower bound. This isn't the light of a transition within Ce's own d or f shells, which wasn't calculated. The hole is taken from its band's edge, though by this method it first traps itself in this crystal, by 0.66 eV, which would lower the zero-phonon line by as much. In our tests of an earlier version of this method in GaN, emission peaks were 0.15 to 0.9 eV too low, or 4 to 26% of its gap.", "Where Ce has a partly filled d or f shell, its levels are less sure, since r²SCAN misplaces such a shell. Spin–orbit coupling is left out, though it is strong in the f shell of Ce.", "No formation energy is given at a charge of −3, where the spin that lay lowest in PBEsol had some of its charge in a band, so that the one that was kept may be an excited state.", "The level (0/−1) lies inside r²SCAN's own conduction band, and would leave the gap if it moved with that edge to HSE06's. By this method, the last electron at a charge of −1 is bound hardly more deeply, if at all, than one that traps itself in the perfect crystal, which gains perhaps 0.25 eV with its self-interaction avoided. So it may belong or pass to the host, and that charge may not be stable. HSE06 often makes so wide a gap too narrow, by a few tenths of an eV or, in the widest, by over 2 eV, so levels may lie further from one edge or both than is given, and one just inside the true gap may be missed. The edges' error also passes into the formation energies of charged states, and of those with a shallow or localised carrier.", "The formation energies count from the elements at 0 K, and not from a real growth, since a compound that limits that is held out so that predictions can be checked on it. So they don't tell how readily the defect forms, and may be below zero."], "on HSE06": ["Our DFT code then relaxed the perfect cell and six of the defect's structures in HSE06, on the same lattice. The perfect cell's atoms moved by up to 0.01 Å, which gained 0.02 eV, and the defect's structures were given the same moves beforehand. The valence-band top and the gap of 6.28 eV are HSE06's by our DFT code for the crystal's own cell, whose atoms were relaxed likewise, but on a k-mesh and with its symmetry kept. That widened the gap by 0.03 eV.", "At each structure's end our DFT code searched for a lower electronic state, with the net spin free. The atoms were held in that search, so it can miss a state that is lower only once they have moved. At a charge of −3 the state that counts is that search's, with two unpaired electrons, and lies 1.43 eV below the state with no net spin from which the search began, which is part of its gain on relaxing.", "At a charge of −3 the defect was also relaxed from the structure and spin that it has in DD-RSH-CAM, which gave no clearly lower state that it holds tightly.", "With r²SCAN, VASP also relaxed the states that are stable or nearly so in a larger supercell, of 160 atoms whose images lie 12.0 Å apart, and corrected them likewise. That changed their energies by −0.01 eV at +1, −0.01 eV at 0 and −0.04 eV at −1. HSE06 wasn't run in that cell, and its energies at those charges are given the same changes. Any other charge takes the change of the nearest one that was repeated.", "As the Fermi level rises through the gap, the defect's charge goes from +1 to 0, then −1. (+1/0) lies 3.06 eV above the valence-band top and 3.22 eV below the conduction-band bottom. (0/−1) lies 6.18 eV above the valence-band top and 0.10 eV below the conduction-band bottom.", "At a charge of +1, it has 8 O at 2.28 to 2.43 Å, where Y had 8 O at 2.30 to 2.44 Å. At a charge of 0, with one unpaired electron and 98% of the atoms' spin on one Ce, it has 8 O at 2.38 to 2.52 Å, where Y had 8 O at 2.30 to 2.44 Å. At a charge of −1, with two unpaired electrons and 62% of the atoms' spin on one Ce, it has 8 O at 2.41 to 2.54 Å, where Y had 8 O at 2.30 to 2.44 Å.", "The defect's own relaxation in HSE06 gained 0.01 eV at +1, 0.01 eV at 0, 0.01 eV at −1 and 1.50 eV at −3.", "At a charge of +1 the defect can capture an electron from the conduction-band bottom, which frees 3.22 eV. The atoms then move, by 1.2 amu^½ Å in mass-weighted distance, and give 1.12 eV to phonons, so the emission peaks at 2.10 eV. Of that relaxation, 0.43 eV is the correction for the cell's size, mostly for the ions' polarisation beyond it. The motion and its forces are only those within the cell. By the forces that set off that motion, the phonons' mean energy is 79 meV, and so the Huang–Rhys factor is 14. That makes the band 0.70 eV wide at half its height in the cold, and 0.73 eV at 300 K. The two states' parabolas cross 0.98 eV up, which is the classical barrier to capture without light. Any error in HSE06's gap passes into these energies. Stiff modes rule the phonons' mean energy, so the Huang–Rhys factor is a lower bound. This isn't the light of a transition within Ce's own d or f shells, which wasn't calculated. This hybrid's light, as it's calculated here, wasn't checked against measurement.", "Where Ce has a partly filled d or f shell, its levels are less sure, since its starting structures and spins come from semilocal functionals, and a hybrid too can misplace such a shell. Spin–orbit coupling is left out, though it is strong in the f shell of Ce.", "The level (0/−1) lies so near the conduction-band bottom that the charge −1 may not be stable. In the study in r²SCAN, the last electron at a charge of −1 is bound hardly more deeply, if at all, than one that traps itself in the perfect crystal, which gains perhaps 0.25 eV with its self-interaction avoided. So it may belong or pass to the host, and that charge may not be stable. HSE06 often makes so wide a gap too narrow, by a few tenths of an eV or, in the widest, by over 2 eV, so levels may lie further from one edge or both than is given, and one just inside the true gap may be missed."], "on DD-RSH-CAM": ["Our DFT code then relaxed the perfect cell and five of the defect's structures in DD-RSH-CAM, on the same lattice. The perfect cell's atoms moved by up to 0.02 Å, which gained 0.08 eV, and the defect's structures were given the same moves beforehand. The valence-band top and the gap of 8.08 eV are DD-RSH-CAM's by our DFT code for the crystal's own cell, whose atoms were relaxed likewise, but on a k-mesh and with its symmetry kept. That widened the gap by 0.01 eV. DD-RSH-CAM's share of exact exchange falls from 100% at short range to 29% at long range, which is the inverse of the crystal's electronic permittivity, and is half way between at 0.3 Å.", "A charge of −3 isn't counted, since its last carriers may belong to the host, and stay near the defect only in so small a cell. But it may be a real state of the defect.", "At each structure's end our DFT code searched for a lower electronic state, with the net spin free. The atoms were held in that search, so it can miss a state that is lower only once they have moved. For the states that count it found none more than 0.03 eV lower.", "With r²SCAN, VASP also relaxed the states that are stable or nearly so in a larger supercell, of 160 atoms whose images lie 12.0 Å apart, and corrected them likewise. That changed their energies by −0.01 eV at +1, −0.01 eV at 0 and −0.04 eV at −1. DD-RSH-CAM wasn't run in that cell, and its energies at those charges are given the same changes. Any other charge takes the change of the nearest one that was repeated.", "As the Fermi level rises through the gap, the defect's charge seems to go from +1 to 0, then −1, then −3. (+1/0) lies 4.20 eV above the valence-band top and 3.88 eV below the conduction-band bottom. (0/−1) lies 7.48 eV above the valence-band top and 0.60 eV below the conduction-band bottom. (−1/−3) isn't settled: at a charge of −2, a further hole may well be held like the one before it, but this method can't show by how much. Whatever that state's energy, the charges −1 and −3 cross 7.97 eV above the valence-band top and 0.10 eV below the conduction-band bottom. The charge of −1 may not be stable at all, since the state at a charge of −2 may lie lower.", "That puts (+1/0) 2.79 eV and (0/−1) 0.17 eV below HSE06's conduction-band bottom.", "At a charge of +1, it has 8 O at 2.27 to 2.43 Å, where Y had 8 O at 2.30 to 2.46 Å. At a charge of 0, with one unpaired electron and 98% of the atoms' spin on one Ce, it has 8 O at 2.37 to 2.52 Å, where Y had 8 O at 2.30 to 2.46 Å. At a charge of −1, with two unpaired electrons and 64% of the atoms' spin on one Ce, it has 8 O at 2.42 to 2.56 Å, where Y had 8 O at 2.30 to 2.46 Å. At a charge of −3, with two unpaired electrons and 32% of the atoms' spin on one Ce, it has 8 O at 2.43 to 2.56 Å, where Y had 8 O at 2.30 to 2.46 Å.", "The defect's own relaxation in DD-RSH-CAM gained 0.04 eV at +1, 0.01 eV at 0, 0.01 eV at −1 and 0.34 eV at −3.", "At a charge of 0 the defect can capture a hole from the valence-band top, which frees 4.20 eV. The atoms then move, by 1.3 amu^½ Å in mass-weighted distance, and give 1.27 eV to phonons, so the emission peaks at 2.93 eV. Of that relaxation, 0.45 eV is the correction for the cell's size, mostly for the ions' polarisation beyond it. The motion and its forces are only those within the cell. By the forces that set off that motion, the phonons' mean energy is 74 meV, and so the Huang–Rhys factor is 17. That makes the band 0.72 eV wide at half its height in the cold, and 0.77 eV at 300 K. The two states' parabolas cross 1.7 eV up, which is the classical barrier to capture without light. Any error in DD-RSH-CAM's gap passes into these energies. Stiff modes rule the phonons' mean energy, so the Huang–Rhys factor is a lower bound. This isn't the light of a transition within Ce's own d or f shells, which wasn't calculated. This hybrid's light, as it's calculated here, wasn't checked against measurement.", "Where Ce has a partly filled d or f shell, its levels are less sure, since its starting structures and spins come from semilocal functionals, and a hybrid too can misplace such a shell. Spin–orbit coupling is left out, though it is strong in the f shell of Ce.", "In the study in r²SCAN, the last electron at a charge of −1 is bound hardly more deeply, if at all, than one that traps itself in the perfect crystal, which gains perhaps 0.25 eV with its self-interaction avoided. So it may belong or pass to the host, and that charge may not be stable. In our tests on oxides of Zn, Cd or main-group metals, DD-RSH-CAM's gap was usually wider than the measured one, in nine of them by 0.7 eV on average. So this gap may be too wide, and levels may lie nearer one edge or both than is given."]}, "run_times": ["HSE06 single point, with a search for lower states, in our DFT code, 2 runs (80 atoms): 205 to 1,918 s each on 8 vCPUs (AMD EPYC, Intel Xeon).", "HSE06 relaxation, with a search for lower states, in our DFT code, 7 runs (80 atoms): 130 to 3,939 s each on 8 vCPUs (AMD EPYC, Intel Xeon).", "HSE06 band edges of the host in our DFT code (80 atoms): 66 s on 16 vCPUs (AMD EPYC).", "HSE06 relaxation of the host's own cell in our DFT code (80 atoms): 94 s on 8 vCPUs (AMD EPYC).", "HSE06 band edges of the host in our DFT code (80 atoms): 434 s on 8 vCPUs (Intel Xeon).", "DD-RSH-CAM single point, with a search for lower states, in our DFT code, 2 runs (80 atoms): 325 to 396 s each on 8 vCPUs (AMD EPYC, Intel Xeon).", "DD-RSH-CAM relaxation, with a search for lower states, in our DFT code, 6 runs (80 atoms): 237 to 8,618 s each on 8 vCPUs (AMD EPYC, Intel Xeon).", "DD-RSH-CAM band edges of the host in our DFT code (80 atoms): 80 s on 16 vCPUs (AMD EPYC).", "DD-RSH-CAM relaxation of the host's own cell in our DFT code (80 atoms): 570 s on 8 vCPUs (Intel Xeon).", "DD-RSH-CAM band edges of the host in our DFT code (80 atoms): 540 s on 8 vCPUs (Intel Xeon).", "HSE06 single point of a reference in our DFT code, 2 runs (1 to 2 atoms): 25 to 32 s each on 8 vCPUs (AMD EPYC).", "r²SCAN single point, with a search for lower states, in our DFT code, 4 runs (80 atoms): 51 to 393 s each on 8 vCPUs (AMD EPYC, Intel Xeon).", "r²SCAN single point of a reference in our DFT code, 2 runs (1 to 2 atoms): 3 to 11 s each on 8 vCPUs (AMD EPYC, Intel Xeon).", "G₀W₀ of the host in our DFT code (80 atoms): 156 s on 16 vCPUs (Intel Xeon).", "G₀W₀ of a doped supercell in our DFT code (80 atoms): 67 s on 16 vCPUs (Intel Xeon)."]}